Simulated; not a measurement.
{"material": "amorphous Al₀.₇Hf₀.₃O₁N₀.₄₃ on GaN", "family": "amorphous insulators on GaN and silicon carbide", "design": {"channel": "GaN", "host": "Al", "guest": "Hf", "share": 0.3, "nitrogen": 0.3}, "what": "one periodic stack of amorphous Al₀.₇Hf₀.₃O₁N₀.₄₃ and GaN(0001), with two interfaces", "formula": "Al37Ga120Hf16H18N145O59", "method": "Quenched from the melt with the learned potential PET-MAD, and partly relaxed in r²SCAN with the channel's inner planes held. The barriers use this stack's line-up, HSE06 edges for the channel, and dielectric-dependent PBE0 edges for the vibrating glass. The channel is two mirrored halves, whose backs are capped with hydrogen and face each other across a gap.", "check_against_measurements": {"summary": "Barriers for holes were compared with 18 photoemission values from three groups, mostly of simple oxides on GaN. A change of insulator within one group's values was 0.63 eV off, against 1.03 eV for predicting no change, but among the metal oxides alone it was hardly better than predicting no change. Barriers for electrons failed the same check (1.6 eV off, no better than no change), and oxynitrides, the interface's own dipole and the other properties are unchecked.", "properties": {"barrier for holes": {"bar": "missed, with an error in a change of 0.63 eV, where 0.5 was allowed and predicting no change gives 1.03", "least_change_taken_as_resolved": "0.65 eV"}}, "failed": {"barrier for electrons": "an error in a change of 1.63 eV, against a bar of 0.50 and 1.60 for predicting no change"}}, "known_limit": "Against 12 measured cases on GaN and SiC, ten of this method's conduction edges were within about 0.8 eV, as often high as low. MgO's was about 3 eV too low, and that of an oxide of Al and Ti 1.5 eV too high. So a change in the barrier for electrons between insulators was no better than predicting none.", "caveats": ["By our own rule, a cell is partly crystallised if its cations' strongest Bragg peak is over half a perfect crystal's. Glassy ones have 0.15 to 0.4 of it, and some lie between.", "The hybrid's gaps of these glasses can miss those of real films by about 2 eV either way. Silica's is 9.9 eV against a measured 8.9 (Afanas'ev and Stesmans, 2000), and MgO's barriers on GaN are 2.3 eV for holes and 0.1 for electrons, against a measured 1.2 and 2.8 (Supardan and colleagues, 2019)."], "against_photoemission": "This very pair wasn't compared. In the check's Al₂O₃ on GaN, the insulator's conduction edge over the channel's valence edge is 0.13 eV above the median of 3 series of measurements (whose values span 0.8 eV), and the barrier for holes is within 0.1 eV of the median of 2 series of measurements (whose values span 0.8 eV). Nitrogen moves the valence edge, and this design may miss by another amount.", "quench_ps": 13.8, "partly_crystallised": false, "strongest_bragg_peak_of_the_cations": 0.226, "barriers_ev": {"electrons": 1.674, "holes": 0.227}, "r2scan_gap_at_one_k_point_ev": 1.678, "largest_force_left_ev_angstrom": 0.048, "structure_from_learned_potential": {"lattice_angstrom": [[9.567, 5.524, 0.0], [-9.567, 5.524, 0.0], [0.0, 0.0, 46.318]], "sites_fractional": [["Ga", 0.0036, 0.5049, 0.6086], ["Ga", 0.1691, 0.8348, 0.6034], ["Ga", 0.9972, 0.9918, 0.6052], ["Ga", 0.1629, 0.3266, 0.6087], ["Ga", 0.3338, 0.6653, 0.6055], ["Ga", 0.3363, 0.1635, 0.6051], ["Ga", 0.5007, 0.4942, 0.6066], ["Ga", 0.6626, 0.8259, 0.6042], ["Ga", 0.5004, 0.999, 0.6037], ["Ga", 0.6682, 0.3327, 0.6076], ["Ga", 0.8276, 0.6599, 0.6079], ["Ga", 0.8349, 0.167, 0.6044], ["N", 0.1686, 0.6653, 0.5922], ["N", 0.3344, 0.9991, 0.5899], ["N", 0.1643, 0.1629, 0.5927], ["N", 0.3302, 0.4956, 0.5939], ["N", 0.4978, 0.8288, 0.5911], ["N", 0.5021, 0.3303, 0.5914], ["N", 0.6654, 0.6619, 0.5913], ["N", 0.8315, 0.996, 0.5928], ["N", 0.6685, 0.1677, 0.5915], ["N", 0.8356, 0.4986, 0.5931], ["N", 0.996, 0.8257, 0.5921], ["N", 0.0035, 0.3369, 0.593], ["Ga", 0.1665, 0.6656, 0.5497], ["Ga", 0.3336, 0.0004, 0.5487], ["Ga", 0.1667, 0.1668, 0.5501], ["Ga", 0.3329, 0.499, 0.5505], ["Ga", 0.4994, 0.8325, 0.5491], ["Ga", 0.5009, 0.3331, 0.5497], ["Ga", 0.6667, 0.6654, 0.5496], ["Ga", 0.8332, 0.9996, 0.5497], ["Ga", 0.667, 0.1679, 0.5496], ["Ga", 0.8337, 0.4997, 0.5506], ["Ga", 0.9987, 0.8316, 0.5497], ["Ga", 0.0015, 0.3349, 0.5504], ["N", 0.0, 0.5, 0.5359], ["N", 0.1667, 0.8333, 0.5359], ["N", 0.0, 0.0, 0.5359], ["N", 0.1667, 0.3333, 0.5359], ["N", 0.3333, 0.6667, 0.5359], ["N", 0.3333, 0.1667, 0.5359], ["N", 0.5, 0.5, 0.5359], ["N", 0.6667, 0.8333, 0.5359], ["N", 0.5, 0.0, 0.5359], ["N", 0.6667, 0.3333, 0.5359], ["N", 0.8333, 0.6667, 0.5359], ["N", 0.8333, 0.1667, 0.5359], ["Ga", 0.0, 0.5, 0.4936], ["Ga", 0.1667, 0.8333, 0.4936], ["Ga", 0.0, 0.0, 0.4936], ["Ga", 0.1667, 0.3333, 0.4936], ["Ga", 0.3333, 0.6667, 0.4936], ["Ga", 0.3333, 0.1667, 0.4936], ["Ga", 0.5, 0.5, 0.4936], ["Ga", 0.6667, 0.8333, 0.4936], ["Ga", 0.5, 0.0, 0.4936], ["Ga", 0.6667, 0.3333, 0.4936], ["Ga", 0.8333, 0.6667, 0.4936], ["Ga", 0.8333, 0.1667, 0.4936], ["N", 0.1667, 0.6667, 0.4798], ["N", 0.3333, 1.0, 0.4798], ["N", 0.1667, 0.1667, 0.4798], ["N", 0.3333, 0.5, 0.4798], ["N", 0.5, 0.8333, 0.4798], ["N", 0.5, 0.3333, 0.4798], ["N", 0.6667, 0.6667, 0.4798], ["N", 0.8333, 1.0, 0.4798], ["N", 0.6667, 0.1667, 0.4798], ["N", 0.8333, 0.5, 0.4798], ["N", 0.0, 0.8333, 0.4798], ["N", 1.0, 0.3333, 0.4798], ["Ga", 0.1667, 0.6667, 0.4375], ["Ga", 0.3333, 1.0, 0.4375], ["Ga", 0.1667, 0.1667, 0.4375], ["Ga", 0.3333, 0.5, 0.4375], ["Ga", 0.5, 0.8333, 0.4375], ["Ga", 0.5, 0.3333, 0.4375], ["Ga", 0.6667, 0.6667, 0.4375], ["Ga", 0.8333, 1.0, 0.4375], ["Ga", 0.6667, 0.1667, 0.4375], ["Ga", 0.8333, 0.5, 0.4375], ["Ga", 0.0, 0.8333, 0.4375], ["Ga", 1.0, 0.3333, 0.4375], ["N", 0.0, 0.5, 0.4237], ["N", 0.1667, 0.8333, 0.4237], ["N", 0.0, 0.0, 0.4237], ["N", 0.1667, 0.3333, 0.4237], ["N", 0.3333, 0.6667, 0.4237], ["N", 0.3333, 0.1667, 0.4237], ["N", 0.5, 0.5, 0.4237], ["N", 0.6667, 0.8333, 0.4237], ["N", 0.5, 0.0, 0.4237], ["N", 0.6667, 0.3333, 0.4237], ["N", 0.8333, 0.6667, 0.4237], ["N", 0.8333, 0.1667, 0.4237], ["Ga", 0.0, 0.5, 0.3815], ["Ga", 0.1667, 0.8333, 0.3815], ["Ga", 0.0, 0.0, 0.3815], ["Ga", 0.1667, 0.3333, 0.3815], ["Ga", 0.3333, 0.6667, 0.3815], ["Ga", 0.3333, 0.1667, 0.3815], ["Ga", 0.5, 0.5, 0.3815], ["Ga", 0.6667, 0.8333, 0.3815], ["Ga", 0.5, 0.0, 0.3815], ["Ga", 0.6667, 0.3333, 0.3815], ["Ga", 0.8333, 0.6667, 0.3815], ["Ga", 0.8333, 0.1667, 0.3815], ["N", 0.1667, 0.6667, 0.3677], ["N", 0.3333, 1.0, 0.3677], ["N", 0.1667, 0.1667, 0.3677], ["N", 0.3333, 0.5, 0.3677], ["N", 0.5, 0.8333, 0.3677], ["N", 0.5, 0.3333, 0.3677], ["N", 0.6667, 0.6667, 0.3677], ["N", 0.8333, 1.0, 0.3677], ["N", 0.6667, 0.1667, 0.3677], ["N", 0.8333, 0.5, 0.3677], ["N", 0.0, 0.8333, 0.3677], ["N", 1.0, 0.3333, 0.3677], ["H", 0.3333, 1.0, 0.3456], ["H", 0.1667, 0.1667, 0.3456], ["H", 0.3333, 0.5, 0.3456], ["H", 0.5, 0.8333, 0.3456], ["H", 0.6667, 0.6667, 0.3456], ["H", 0.6667, 0.1667, 0.3456], ["H", 0.8333, 0.5, 0.3456], ["H", 0.0, 0.8333, 0.3456], ["H", 1.0, 0.3333, 0.3456], ["Ga", 0.0052, 0.5012, 0.0008], ["Ga", 0.1691, 0.8351, 0.0017], ["Ga", 0.0034, 0.0006, 0.0027], ["Ga", 0.1703, 0.3344, 0.001], ["Ga", 0.3348, 0.6698, 0.0029], ["Ga", 0.3345, 0.1686, 0.0003], ["Ga", 0.4996, 0.5052, 0.9932], ["Ga", 0.6658, 0.8333, 0.9984], ["Ga", 0.5026, 0.003, 0.9987], ["Ga", 0.6699, 0.3296, 0.0008], ["Ga", 0.8321, 0.6666, 0.0022], ["Ga", 0.8342, 0.167, 0.0028], ["N", 0.1672, 0.6682, 0.0149], ["N", 0.3353, 0.0027, 0.0138], ["N", 0.1684, 0.1685, 0.015], ["N", 0.3364, 0.5014, 0.0134], ["N", 0.5023, 0.8371, 0.0142], ["N", 0.5037, 0.3391, 0.0109], ["N", 0.6628, 0.6647, 0.0127], ["N", 0.8337, 0.999, 0.0141], ["N", 0.6687, 0.1658, 0.0153], ["N", 0.8361, 0.4997, 0.0143], ["N", 0.001, 0.8323, 0.0148], ["N", 0.0027, 0.3336, 0.0142], ["Ga", 0.1666, 0.6668, 0.0568], ["Ga", 0.3344, 0.0009, 0.056], ["Ga", 0.1672, 0.1671, 0.0567], ["Ga", 0.3349, 0.5, 0.0557], ["Ga", 0.5013, 0.8349, 0.056], ["Ga", 0.5008, 0.3356, 0.0547], ["Ga", 0.6645, 0.6657, 0.0552], ["Ga", 0.8325, 0.9989, 0.0563], ["Ga", 0.6663, 0.1663, 0.0567], ["Ga", 0.8337, 0.4996, 0.0563], ["Ga", 0.0002, 0.8329, 0.0568], ["Ga", 0.0007, 0.3336, 0.0565], ["N", 0.0, 0.5, 0.0699], ["N", 0.1667, 0.8333, 0.0699], ["N", 0.0, 0.0, 0.0699], ["N", 0.1667, 0.3333, 0.0699], ["N", 0.3333, 0.6667, 0.0699], ["N", 0.3333, 0.1667, 0.0699], ["N", 0.5, 0.5, 0.0699], ["N", 0.6667, 0.8333, 0.0699], ["N", 0.5, 0.0, 0.0699], ["N", 0.6667, 0.3333, 0.0699], ["N", 0.8333, 0.6667, 0.0699], ["N", 0.8333, 0.1667, 0.0699], ["Ga", 0.0, 0.5, 0.1121], ["Ga", 0.1667, 0.8333, 0.1121], ["Ga", 0.0, 0.0, 0.1121], ["Ga", 0.1667, 0.3333, 0.1121], ["Ga", 0.3333, 0.6667, 0.1121], ["Ga", 0.3333, 0.1667, 0.1121], ["Ga", 0.5, 0.5, 0.1121], ["Ga", 0.6667, 0.8333, 0.1121], ["Ga", 0.5, 0.0, 0.1121], ["Ga", 0.6667, 0.3333, 0.1121], ["Ga", 0.8333, 0.6667, 0.1121], ["Ga", 0.8333, 0.1667, 0.1121], ["N", 0.1667, 0.6667, 0.126], ["N", 0.3333, 1.0, 0.126], ["N", 0.1667, 0.1667, 0.126], ["N", 0.3333, 0.5, 0.126], ["N", 0.5, 0.8333, 0.126], ["N", 0.5, 0.3333, 0.126], ["N", 0.6667, 0.6667, 0.126], ["N", 0.8333, 1.0, 0.126], ["N", 0.6667, 0.1667, 0.126], ["N", 0.8333, 0.5, 0.126], ["N", 0.0, 0.8333, 0.126], ["N", 1.0, 0.3333, 0.126], ["Ga", 0.1667, 0.6667, 0.1682], ["Ga", 0.3333, 1.0, 0.1682], ["Ga", 0.1667, 0.1667, 0.1682], ["Ga", 0.3333, 0.5, 0.1682], ["Ga", 0.5, 0.8333, 0.1682], ["Ga", 0.5, 0.3333, 0.1682], ["Ga", 0.6667, 0.6667, 0.1682], ["Ga", 0.8333, 1.0, 0.1682], ["Ga", 0.6667, 0.1667, 0.1682], ["Ga", 0.8333, 0.5, 0.1682], ["Ga", 0.0, 0.8333, 0.1682], ["Ga", 1.0, 0.3333, 0.1682], ["N", 0.0, 0.5, 0.182], ["N", 0.1667, 0.8333, 0.182], ["N", 0.0, 0.0, 0.182], ["N", 0.1667, 0.3333, 0.182], ["N", 0.3333, 0.6667, 0.182], ["N", 0.3333, 0.1667, 0.182], ["N", 0.5, 0.5, 0.182], ["N", 0.6667, 0.8333, 0.182], ["N", 0.5, 0.0, 0.182], ["N", 0.6667, 0.3333, 0.182], ["N", 0.8333, 0.6667, 0.182], ["N", 0.8333, 0.1667, 0.182], ["Ga", 0.0, 0.5, 0.2243], ["Ga", 0.1667, 0.8333, 0.2243], ["Ga", 0.0, 0.0, 0.2243], ["Ga", 0.1667, 0.3333, 0.2243], ["Ga", 0.3333, 0.6667, 0.2243], ["Ga", 0.3333, 0.1667, 0.2243], ["Ga", 0.5, 0.5, 0.2243], ["Ga", 0.6667, 0.8333, 0.2243], ["Ga", 0.5, 0.0, 0.2243], ["Ga", 0.6667, 0.3333, 0.2243], ["Ga", 0.8333, 0.6667, 0.2243], ["Ga", 0.8333, 0.1667, 0.2243], ["N", 0.1667, 0.6667, 0.2381], ["N", 0.3333, 1.0, 0.2381], ["N", 0.1667, 0.1667, 0.2381], ["N", 0.3333, 0.5, 0.2381], ["N", 0.5, 0.8333, 0.2381], ["N", 0.5, 0.3333, 0.2381], ["N", 0.6667, 0.6667, 0.2381], ["N", 0.8333, 1.0, 0.2381], ["N", 0.6667, 0.1667, 0.2381], ["N", 0.8333, 0.5, 0.2381], ["N", 0.0, 0.8333, 0.2381], ["N", 1.0, 0.3333, 0.2381], ["H", 0.3333, 1.0, 0.2601], ["H", 0.1667, 0.1667, 0.2601], ["H", 0.3333, 0.5, 0.2601], ["H", 0.5, 0.8333, 0.2601], ["H", 0.6667, 0.6667, 0.2601], ["H", 0.6667, 0.1667, 0.2601], ["H", 0.8333, 0.5, 0.2601], ["H", 0.0, 0.8333, 0.2601], ["H", 1.0, 0.3333, 0.2601], ["Al", 0.8396, 0.9947, 0.9497], ["Al", 0.5072, 0.6601, 0.7717], ["O", 0.3356, 0.6955, 0.9627], ["O", 0.6542, 0.4463, 0.709], ["O", 0.5774, 0.3637, 0.7676], ["Hf", 0.159, 0.9867, 0.9366], ["Al", 0.7988, 0.7527, 0.7756], ["Al", 0.9923, 0.8732, 0.85], ["O", 0.8492, 0.0949, 0.7293], ["Al", 0.4849, 0.7015, 0.9464], ["Al", 0.5593, 0.5315, 0.7247], ["N", 0.9178, 0.4696, 0.8633], ["Al", 0.765, 0.0436, 0.8359], ["Al", 0.4878, 0.3157, 0.6629], ["N", 0.0224, 0.5227, 0.6516], ["O", 0.3691, 0.3262, 0.691], ["N", 0.4608, 0.5176, 0.9516], ["O", 0.8456, 0.19, 0.6443], ["O", 0.6933, 0.8689, 0.8546], ["Hf", 0.6775, 0.8777, 0.8982], ["N", 0.2916, 0.8555, 0.6936], ["O", 0.1649, 0.0373, 0.6928], ["Al", 0.3801, 0.3116, 0.7729], ["Al", 0.4626, 0.9651, 0.7116], ["Al", 0.1821, 0.7045, 0.6653], ["O", 0.5343, 0.6214, 0.695], ["O", 0.9296, 0.7207, 0.7898], ["N", 0.8581, 0.3244, 0.6921], ["Al", 0.6703, 0.1528, 0.9409], ["N", 0.5034, 0.9908, 0.6441], ["Hf", 0.9246, 0.5845, 0.8244], ["Al", 0.6699, 0.7074, 0.8382], ["N", 0.5007, 0.4849, 0.6471], ["Hf", 0.9212, 0.3533, 0.7863], ["Hf", 0.0197, 0.648, 0.8876], ["N", 0.0406, 0.3535, 0.7526], ["O", 0.8473, 0.551, 0.9151], ["O", 0.6666, 0.2513, 0.909], ["O", 0.8031, 0.8268, 0.6908], ["Al", 0.306, 0.3146, 0.9403], ["O", 0.6792, 0.0387, 0.914], ["Al", 0.2181, 0.415, 0.7364], ["N", 0.4264, 0.3339, 0.9076], ["O", 0.7702, 0.3968, 0.8088], ["N", 0.1949, 0.6844, 0.9072], ["N", 0.1463, 0.3042, 0.6523], ["Al", 0.9892, 0.3378, 0.6623], ["Al", 0.5069, 0.0838, 0.8465], ["O", 0.0851, 0.032, 0.8717], ["O", 0.26, 0.2738, 0.8567], ["Hf", 0.3315, 0.4803, 0.6709], ["O", 0.7204, 0.3257, 0.9621], ["Al", 0.8874, 0.2723, 0.727], ["O", 0.0075, 0.7372, 0.6894], ["Hf", 0.5857, 0.2562, 0.7331], ["O", 0.5243, 0.0466, 0.9611], ["Al", 0.9294, 0.821, 0.6685], ["O", 0.5157, 0.1247, 0.8091], ["O", 0.9897, 0.9863, 0.9626], ["Hf", 0.0889, 0.1714, 0.8279], ["O", 0.272, 0.6615, 0.8477], ["O", 0.8316, 0.6368, 0.9627], ["O", 0.8843, 0.9231, 0.7601], ["O", 0.8238, 0.7097, 0.8488], ["O", 0.6782, 0.678, 0.746], ["Al", 0.2516, 0.8103, 0.8374], ["O", 0.5009, 0.033, 0.7476], ["O", 0.9381, 0.1871, 0.8004], ["O", 0.5588, 0.8251, 0.7538], ["O", 0.853, 0.1672, 0.9603], ["Al", 0.5897, 0.3064, 0.8021], ["O", 0.0113, 0.8185, 0.9137], ["N", 0.6015, 0.9412, 0.6945], ["O", 0.1617, 0.177, 0.9153], ["Al", 0.849, 0.4898, 0.9497], ["O", 0.1631, 0.3322, 0.9601], ["Hf", 0.8379, 0.2766, 0.8791], ["O", 0.4603, 0.3519, 0.8113], ["Hf", 0.7199, 0.887, 0.7225], ["O", 0.45, 0.183, 0.8654], ["Al", 0.4964, 0.2156, 0.9025], ["O", 0.4013, 0.9089, 0.8604], ["Al", 0.2709, 0.1842, 0.7147], ["Al", 0.0152, 0.3341, 0.9462], ["Al", 0.2729, 0.1663, 0.8834], ["Al", 0.5119, 0.8425, 0.661], ["O", 0.1532, 0.23, 0.7281], ["Al", 0.237, 0.5709, 0.8135], ["Al", 0.1645, 0.1336, 0.6591], ["O", 0.2314, 0.4995, 0.7038], ["O", 0.6482, 0.6957, 0.8001], ["Hf", 0.8307, 0.4956, 0.6733], ["N", 0.0054, 0.968, 0.8176], ["O", 0.1364, 0.9029, 0.7454], ["O", 0.2963, 0.1697, 0.9614], ["O", 0.0125, 0.979, 0.6462], ["N", 0.9292, 0.1592, 0.8586], ["N", 0.4708, 0.7097, 0.9047], ["N", 0.6669, 0.8414, 0.9573], ["Al", 0.646, 0.6586, 0.6629], ["O", 0.319, 0.0593, 0.9096], ["O", 0.9782, 0.2818, 0.9101], ["Al", 0.3849, 0.4124, 0.8359], ["O", 0.2779, 0.8843, 0.8024], ["Hf", 0.487, 0.923, 0.7838], ["O", 0.8808, 0.9848, 0.9131], ["O", 0.1984, 0.8446, 0.6429], ["N", 0.5047, 0.1425, 0.6941], ["O", 0.386, 0.6969, 0.7929], ["Al", 0.1832, 0.6804, 0.9459], ["Al", 0.1467, 0.8732, 0.7093], ["N", 0.0201, 0.5021, 0.9585], ["N", 0.8087, 0.6571, 0.6494], ["Hf", 0.5171, 0.5425, 0.9022], ["Hf", 0.1226, 0.9305, 0.7867], ["O", 0.654, 0.9794, 0.8057], ["N", 0.3345, 0.1527, 0.6461], ["O", 0.6237, 0.7906, 0.644], ["O", 0.6817, 0.1315, 0.8535], ["N", 0.1892, 0.1639, 0.7849], ["O", 0.7707, 0.2873, 0.7522], ["O", 0.7105, 0.7004, 0.9073], ["O", 0.3785, 0.1985, 0.7426], ["O", 0.1717, 0.8307, 0.9608], ["Hf", 0.0122, 0.1355, 0.7616], ["Al", 0.3419, 0.7362, 0.8829], ["Hf", 0.6688, 0.152, 0.6692], ["Al", 0.0074, 0.1314, 0.8927], ["N", 0.0602, 0.5375, 0.8048], ["Al", 0.3507, 0.9993, 0.6612], ["O", 0.3372, 0.6768, 0.6518], ["O", 0.5196, 0.5582, 0.8558], ["N", 0.4018, 0.4783, 0.753], ["Al", 0.845, 0.7048, 0.9273], ["N", 0.6672, 0.3353, 0.65], ["N", 0.082, 0.7701, 0.8502], ["O", 0.2519, 0.4226, 0.8172]]}, "structure_after_r2scan": {"lattice_angstrom": [[9.567, 5.524, 0.0], [-9.567, 5.524, 0.0], [0.0, 0.0, 46.318]], "sites_fractional": [["Ga", 0.0039, 0.5066, 0.6085], ["Ga", 0.1693, 0.8353, 0.6033], ["Ga", 0.9974, 0.9927, 0.6053], ["Ga", 0.1621, 0.3272, 0.6085], ["Ga", 0.3343, 0.6665, 0.6055], ["Ga", 0.336, 0.1641, 0.6049], ["Ga", 0.5009, 0.495, 0.6068], ["Ga", 0.6622, 0.8264, 0.6041], ["Ga", 0.5004, 0.9999, 0.6037], ["Ga", 0.6679, 0.3338, 0.6078], ["Ga", 0.8273, 0.6612, 0.6078], ["Ga", 0.8344, 0.1681, 0.6041], ["N", 0.1692, 0.6663, 0.592], ["N", 0.3343, 0.9996, 0.5898], ["N", 0.1639, 0.1633, 0.5926], ["N", 0.3304, 0.4966, 0.5938], ["N", 0.4981, 0.8298, 0.5909], ["N", 0.5021, 0.3312, 0.5914], ["N", 0.6651, 0.6628, 0.5912], ["N", 0.8316, 0.9968, 0.5928], ["N", 0.6684, 0.1687, 0.5913], ["N", 0.8355, 0.4997, 0.5931], ["N", 0.9966, 0.8272, 0.5921], ["N", 0.0032, 0.3377, 0.5927], ["Ga", 0.1666, 0.6658, 0.5498], ["Ga", 0.3337, 0.0005, 0.5487], ["Ga", 0.1666, 0.1669, 0.5502], ["Ga", 0.3329, 0.4991, 0.5507], ["Ga", 0.4993, 0.8326, 0.5492], ["Ga", 0.501, 0.3333, 0.5499], ["Ga", 0.6667, 0.6654, 0.5497], ["Ga", 0.8332, 0.9996, 0.5498], ["Ga", 0.6668, 0.1681, 0.5496], ["Ga", 0.8336, 0.4998, 0.5508], ["Ga", 0.9987, 0.8318, 0.5499], ["Ga", 0.0016, 0.3353, 0.5504], ["N", 0.0, 0.5, 0.5359], ["N", 0.1667, 0.8333, 0.5359], ["N", 0.0, 0.0, 0.5359], ["N", 0.1667, 0.3333, 0.5359], ["N", 0.3333, 0.6667, 0.5359], ["N", 0.3333, 0.1667, 0.5359], ["N", 0.5, 0.5, 0.5359], ["N", 0.6667, 0.8333, 0.5359], ["N", 0.5, 0.0, 0.5359], ["N", 0.6667, 0.3333, 0.5359], ["N", 0.8333, 0.6667, 0.5359], ["N", 0.8333, 0.1667, 0.5359], ["Ga", 0.0, 0.5, 0.4936], ["Ga", 0.1667, 0.8333, 0.4936], ["Ga", 0.0, 0.0, 0.4936], ["Ga", 0.1667, 0.3333, 0.4936], ["Ga", 0.3333, 0.6667, 0.4936], ["Ga", 0.3333, 0.1667, 0.4936], ["Ga", 0.5, 0.5, 0.4936], ["Ga", 0.6667, 0.8333, 0.4936], ["Ga", 0.5, 0.0, 0.4936], ["Ga", 0.6667, 0.3333, 0.4936], ["Ga", 0.8333, 0.6667, 0.4936], ["Ga", 0.8333, 0.1667, 0.4936], ["N", 0.1667, 0.6667, 0.4798], ["N", 0.3333, 1.0, 0.4798], ["N", 0.1667, 0.1667, 0.4798], ["N", 0.3333, 0.5, 0.4798], ["N", 0.5, 0.8333, 0.4798], ["N", 0.5, 0.3333, 0.4798], ["N", 0.6667, 0.6667, 0.4798], ["N", 0.8333, 1.0, 0.4798], ["N", 0.6667, 0.1667, 0.4798], ["N", 0.8333, 0.5, 0.4798], ["N", 0.0, 0.8333, 0.4798], ["N", 1.0, 0.3333, 0.4798], ["Ga", 0.1667, 0.6667, 0.4375], ["Ga", 0.3333, 1.0, 0.4375], ["Ga", 0.1667, 0.1667, 0.4375], ["Ga", 0.3333, 0.5, 0.4375], ["Ga", 0.5, 0.8333, 0.4375], ["Ga", 0.5, 0.3333, 0.4375], ["Ga", 0.6667, 0.6667, 0.4375], ["Ga", 0.8333, 1.0, 0.4375], ["Ga", 0.6667, 0.1667, 0.4375], ["Ga", 0.8333, 0.5, 0.4375], ["Ga", 0.0, 0.8333, 0.4375], ["Ga", 1.0, 0.3333, 0.4375], ["N", 0.0, 0.5, 0.4237], ["N", 0.1667, 0.8333, 0.4237], ["N", 0.0, 0.0, 0.4237], ["N", 0.1667, 0.3333, 0.4237], ["N", 0.3333, 0.6667, 0.4237], ["N", 0.3333, 0.1667, 0.4237], ["N", 0.5, 0.5, 0.4237], ["N", 0.6667, 0.8333, 0.4237], ["N", 0.5, 0.0, 0.4237], ["N", 0.6667, 0.3333, 0.4237], ["N", 0.8333, 0.6667, 0.4237], ["N", 0.8333, 0.1667, 0.4237], ["Ga", 0.0, 0.5, 0.3815], ["Ga", 0.1667, 0.8333, 0.3815], ["Ga", 0.0, 0.0, 0.3815], ["Ga", 0.1667, 0.3333, 0.3815], ["Ga", 0.3333, 0.6667, 0.3815], ["Ga", 0.3333, 0.1667, 0.3815], ["Ga", 0.5, 0.5, 0.3815], ["Ga", 0.6667, 0.8333, 0.3815], ["Ga", 0.5, 0.0, 0.3815], ["Ga", 0.6667, 0.3333, 0.3815], ["Ga", 0.8333, 0.6667, 0.3815], ["Ga", 0.8333, 0.1667, 0.3815], ["N", 0.1667, 0.6667, 0.3677], ["N", 0.3333, 1.0, 0.3677], ["N", 0.1667, 0.1667, 0.3677], ["N", 0.3333, 0.5, 0.3677], ["N", 0.5, 0.8333, 0.3677], ["N", 0.5, 0.3333, 0.3677], ["N", 0.6667, 0.6667, 0.3677], ["N", 0.8333, 1.0, 0.3677], ["N", 0.6667, 0.1667, 0.3677], ["N", 0.8333, 0.5, 0.3677], ["N", 0.0, 0.8333, 0.3677], ["N", 1.0, 0.3333, 0.3677], ["H", 0.3333, 1.0, 0.3456], ["H", 0.1667, 0.1667, 0.3456], ["H", 0.3333, 0.5, 0.3456], ["H", 0.5, 0.8333, 0.3456], ["H", 0.6667, 0.6667, 0.3456], ["H", 0.6667, 0.1667, 0.3456], ["H", 0.8333, 0.5, 0.3456], ["H", 0.0, 0.8333, 0.3456], ["H", 1.0, 0.3333, 0.3456], ["Ga", 0.0039, 0.5022, 0.0003], ["Ga", 0.1679, 0.8362, 0.0011], ["Ga", 0.0024, 0.0015, 0.0024], ["Ga", 0.1693, 0.3354, 0.0007], ["Ga", 0.3329, 0.6704, 0.0025], ["Ga", 0.3334, 0.1695, 0.9997], ["Ga", 0.4979, 0.5064, 0.9929], ["Ga", 0.6643, 0.8344, 0.998], ["Ga", 0.5009, 0.0041, 0.9986], ["Ga", 0.6688, 0.3303, 0.0005], ["Ga", 0.8311, 0.6674, 0.0019], ["Ga", 0.8337, 0.1683, 0.0025], ["N", 0.166, 0.6693, 0.0147], ["N", 0.3337, 0.0035, 0.0137], ["N", 0.1674, 0.1694, 0.0149], ["N", 0.3351, 0.5025, 0.0133], ["N", 0.5009, 0.8379, 0.0139], ["N", 0.5028, 0.3397, 0.0108], ["N", 0.6622, 0.666, 0.0125], ["N", 0.8326, 0.9998, 0.0139], ["N", 0.6682, 0.1667, 0.0151], ["N", 0.8351, 0.5004, 0.0141], ["N", 0.0001, 0.8332, 0.0145], ["N", 0.0021, 0.335, 0.0142], ["Ga", 0.1664, 0.667, 0.0566], ["Ga", 0.3341, 0.0009, 0.0558], ["Ga", 0.1671, 0.1673, 0.0565], ["Ga", 0.3347, 0.5002, 0.0555], ["Ga", 0.5011, 0.835, 0.0558], ["Ga", 0.5006, 0.3356, 0.0545], ["Ga", 0.6643, 0.6658, 0.055], ["Ga", 0.8323, 0.9991, 0.0562], ["Ga", 0.6662, 0.1663, 0.0566], ["Ga", 0.8336, 0.4997, 0.0561], ["Ga", 0.0001, 0.833, 0.0565], ["Ga", 0.0007, 0.3338, 0.0564], ["N", 0.0, 0.5, 0.0699], ["N", 0.1667, 0.8333, 0.0699], ["N", 0.0, 0.0, 0.0699], ["N", 0.1667, 0.3333, 0.0699], ["N", 0.3333, 0.6667, 0.0699], ["N", 0.3333, 0.1667, 0.0699], ["N", 0.5, 0.5, 0.0699], ["N", 0.6667, 0.8333, 0.0699], ["N", 0.5, 0.0, 0.0699], ["N", 0.6667, 0.3333, 0.0699], ["N", 0.8333, 0.6667, 0.0699], ["N", 0.8333, 0.1667, 0.0699], ["Ga", 0.0, 0.5, 0.1121], ["Ga", 0.1667, 0.8333, 0.1121], ["Ga", 0.0, 0.0, 0.1121], ["Ga", 0.1667, 0.3333, 0.1121], ["Ga", 0.3333, 0.6667, 0.1121], ["Ga", 0.3333, 0.1667, 0.1121], ["Ga", 0.5, 0.5, 0.1121], ["Ga", 0.6667, 0.8333, 0.1121], ["Ga", 0.5, 0.0, 0.1121], ["Ga", 0.6667, 0.3333, 0.1121], ["Ga", 0.8333, 0.6667, 0.1121], ["Ga", 0.8333, 0.1667, 0.1121], ["N", 0.1667, 0.6667, 0.126], ["N", 0.3333, 1.0, 0.126], ["N", 0.1667, 0.1667, 0.126], ["N", 0.3333, 0.5, 0.126], ["N", 0.5, 0.8333, 0.126], ["N", 0.5, 0.3333, 0.126], ["N", 0.6667, 0.6667, 0.126], ["N", 0.8333, 1.0, 0.126], ["N", 0.6667, 0.1667, 0.126], ["N", 0.8333, 0.5, 0.126], ["N", 0.0, 0.8333, 0.126], ["N", 1.0, 0.3333, 0.126], ["Ga", 0.1667, 0.6667, 0.1682], ["Ga", 0.3333, 1.0, 0.1682], ["Ga", 0.1667, 0.1667, 0.1682], ["Ga", 0.3333, 0.5, 0.1682], ["Ga", 0.5, 0.8333, 0.1682], ["Ga", 0.5, 0.3333, 0.1682], ["Ga", 0.6667, 0.6667, 0.1682], ["Ga", 0.8333, 1.0, 0.1682], ["Ga", 0.6667, 0.1667, 0.1682], ["Ga", 0.8333, 0.5, 0.1682], ["Ga", 0.0, 0.8333, 0.1682], ["Ga", 1.0, 0.3333, 0.1682], ["N", 0.0, 0.5, 0.182], ["N", 0.1667, 0.8333, 0.182], ["N", 0.0, 0.0, 0.182], ["N", 0.1667, 0.3333, 0.182], ["N", 0.3333, 0.6667, 0.182], ["N", 0.3333, 0.1667, 0.182], ["N", 0.5, 0.5, 0.182], ["N", 0.6667, 0.8333, 0.182], ["N", 0.5, 0.0, 0.182], ["N", 0.6667, 0.3333, 0.182], ["N", 0.8333, 0.6667, 0.182], ["N", 0.8333, 0.1667, 0.182], ["Ga", 0.0, 0.5, 0.2243], ["Ga", 0.1667, 0.8333, 0.2243], ["Ga", 0.0, 0.0, 0.2243], ["Ga", 0.1667, 0.3333, 0.2243], ["Ga", 0.3333, 0.6667, 0.2243], ["Ga", 0.3333, 0.1667, 0.2243], ["Ga", 0.5, 0.5, 0.2243], ["Ga", 0.6667, 0.8333, 0.2243], ["Ga", 0.5, 0.0, 0.2243], ["Ga", 0.6667, 0.3333, 0.2243], ["Ga", 0.8333, 0.6667, 0.2243], ["Ga", 0.8333, 0.1667, 0.2243], ["N", 0.1667, 0.6667, 0.2381], ["N", 0.3333, 1.0, 0.2381], ["N", 0.1667, 0.1667, 0.2381], ["N", 0.3333, 0.5, 0.2381], ["N", 0.5, 0.8333, 0.2381], ["N", 0.5, 0.3333, 0.2381], ["N", 0.6667, 0.6667, 0.2381], ["N", 0.8333, 1.0, 0.2381], ["N", 0.6667, 0.1667, 0.2381], ["N", 0.8333, 0.5, 0.2381], ["N", 0.0, 0.8333, 0.2381], ["N", 1.0, 0.3333, 0.2381], ["H", 0.3333, 1.0, 0.2601], ["H", 0.1667, 0.1667, 0.2601], ["H", 0.3333, 0.5, 0.2601], ["H", 0.5, 0.8333, 0.2601], ["H", 0.6667, 0.6667, 0.2601], ["H", 0.6667, 0.1667, 0.2601], ["H", 0.8333, 0.5, 0.2601], ["H", 0.0, 0.8333, 0.2601], ["H", 1.0, 0.3333, 0.2601], ["Al", 0.8382, 0.9976, 0.9497], ["Al", 0.5052, 0.6664, 0.7717], ["O", 0.3319, 0.6962, 0.9624], ["O", 0.6509, 0.4486, 0.7079], ["O", 0.5772, 0.3723, 0.7665], ["Hf", 0.1556, 0.9889, 0.9358], ["Al", 0.798, 0.7621, 0.7759], ["Al", 0.9874, 0.8779, 0.8495], ["O", 0.85, 0.101, 0.728], ["Al", 0.4809, 0.7007, 0.9463], ["Al", 0.5601, 0.5359, 0.7255], ["N", 0.9147, 0.474, 0.8625], ["Al", 0.7537, 0.0452, 0.8374], ["Al", 0.4881, 0.3149, 0.6635], ["N", 0.0241, 0.526, 0.6512], ["O", 0.3603, 0.321, 0.69], ["N", 0.4581, 0.5185, 0.9516], ["O", 0.8443, 0.1942, 0.6437], ["O", 0.6838, 0.8712, 0.8554], ["Hf", 0.672, 0.8806, 0.8991], ["N", 0.2885, 0.8555, 0.6932], ["O", 0.1619, 0.0379, 0.693], ["Al", 0.3768, 0.3174, 0.7726], ["Al", 0.4595, 0.9667, 0.7115], ["Al", 0.1858, 0.7045, 0.6647], ["O", 0.5298, 0.6185, 0.695], ["O", 0.9282, 0.7281, 0.7891], ["N", 0.8583, 0.3282, 0.6913], ["Al", 0.6605, 0.1557, 0.9401], ["N", 0.5036, 0.9925, 0.6438], ["Hf", 0.9242, 0.5921, 0.8231], ["Al", 0.6655, 0.7133, 0.8383], ["N", 0.5021, 0.486, 0.6471], ["Hf", 0.9215, 0.3611, 0.7855], ["Hf", 0.0159, 0.6522, 0.8868], ["N", 0.0392, 0.3616, 0.7515], ["O", 0.8441, 0.5531, 0.9146], ["O", 0.6587, 0.2555, 0.9086], ["O", 0.7934, 0.824, 0.6899], ["Al", 0.3033, 0.3168, 0.9401], ["O", 0.6731, 0.0427, 0.9139], ["Al", 0.2164, 0.4224, 0.7359], ["N", 0.4186, 0.3365, 0.907], ["O", 0.7697, 0.4057, 0.8075], ["N", 0.1908, 0.6879, 0.9064], ["N", 0.1446, 0.3048, 0.6516], ["Al", 0.9892, 0.3411, 0.662], ["Al", 0.5013, 0.0909, 0.8457], ["O", 0.0799, 0.0385, 0.8708], ["O", 0.2548, 0.2806, 0.8561], ["Hf", 0.3322, 0.4797, 0.6712], ["O", 0.719, 0.3266, 0.9617], ["Al", 0.8858, 0.2773, 0.7266], ["O", 0.9993, 0.738, 0.6904], ["Hf", 0.5813, 0.2566, 0.7333], ["O", 0.518, 0.0488, 0.9611], ["Al", 0.9262, 0.8231, 0.6689], ["O", 0.5147, 0.1332, 0.8082], ["O", 0.9871, 0.9872, 0.9624], ["Hf", 0.0832, 0.1739, 0.8275], ["O", 0.2701, 0.6683, 0.8471], ["O", 0.8285, 0.6373, 0.9624], ["O", 0.882, 0.9292, 0.759], ["O", 0.8195, 0.716, 0.8485], ["O", 0.6781, 0.6841, 0.7461], ["Al", 0.2493, 0.817, 0.8372], ["O", 0.4976, 0.0368, 0.7472], ["O", 0.9441, 0.1992, 0.7993], ["O", 0.5594, 0.832, 0.7534], ["O", 0.854, 0.1686, 0.9605], ["Al", 0.5889, 0.315, 0.8013], ["O", 0.0059, 0.8224, 0.9132], ["N", 0.5995, 0.944, 0.6943], ["O", 0.1555, 0.1791, 0.9151], ["Al", 0.8463, 0.4912, 0.9491], ["O", 0.1611, 0.3343, 0.9599], ["Hf", 0.8345, 0.2827, 0.8787], ["O", 0.4585, 0.359, 0.8105], ["Hf", 0.72, 0.8927, 0.7227], ["O", 0.4427, 0.1892, 0.8642], ["Al", 0.4891, 0.2192, 0.9013], ["O", 0.3991, 0.916, 0.8599], ["Al", 0.2647, 0.1849, 0.7152], ["Al", 0.0124, 0.3351, 0.946], ["Al", 0.2659, 0.1728, 0.883], ["Al", 0.5125, 0.8447, 0.6609], ["O", 0.151, 0.2371, 0.7277], ["Al", 0.2359, 0.5785, 0.813], ["Al", 0.1654, 0.1363, 0.6593], ["O", 0.2307, 0.5059, 0.703], ["O", 0.6459, 0.7036, 0.8001], ["Hf", 0.8287, 0.4996, 0.6739], ["N", 0.9995, 0.9716, 0.8168], ["O", 0.1373, 0.9081, 0.7454], ["O", 0.2943, 0.1715, 0.961], ["O", 0.0121, 0.9809, 0.6462], ["N", 0.9208, 0.1613, 0.8583], ["N", 0.4652, 0.7104, 0.9047], ["N", 0.664, 0.8434, 0.9568], ["Al", 0.6463, 0.6621, 0.6636], ["O", 0.3131, 0.0625, 0.9084], ["O", 0.9744, 0.2855, 0.9098], ["Al", 0.3815, 0.4173, 0.8352], ["O", 0.2777, 0.8919, 0.8023], ["Hf", 0.4861, 0.9295, 0.7837], ["O", 0.8757, 0.988, 0.913], ["O", 0.1989, 0.8439, 0.6425], ["N", 0.502, 0.1454, 0.6935], ["O", 0.3845, 0.7052, 0.7922], ["Al", 0.1803, 0.6826, 0.9452], ["Al", 0.1432, 0.8726, 0.7095], ["N", 0.0181, 0.5043, 0.958], ["N", 0.8086, 0.6596, 0.6489], ["Hf", 0.5123, 0.5449, 0.9014], ["Hf", 0.1237, 0.9393, 0.7866], ["O", 0.6529, 0.9867, 0.8059], ["N", 0.3336, 0.1526, 0.6457], ["O", 0.6218, 0.791, 0.6437], ["O", 0.6755, 0.1397, 0.8535], ["N", 0.1871, 0.1678, 0.7843], ["O", 0.7677, 0.2896, 0.7516], ["O", 0.7054, 0.7012, 0.9073], ["O", 0.3764, 0.2044, 0.7423], ["O", 0.1684, 0.8323, 0.9604], ["Hf", 0.0105, 0.1424, 0.7614], ["Al", 0.3393, 0.7419, 0.8825], ["Hf", 0.6695, 0.1535, 0.6696], ["Al", 0.0008, 0.1348, 0.8924], ["N", 0.0598, 0.5464, 0.8035], ["Al", 0.35, 0.0002, 0.6612], ["O", 0.3386, 0.6789, 0.6509], ["O", 0.5163, 0.5622, 0.8555], ["N", 0.4001, 0.4845, 0.7525], ["Al", 0.8407, 0.7058, 0.927], ["N", 0.6677, 0.3374, 0.6499], ["N", 0.0782, 0.7753, 0.8496], ["O", 0.2533, 0.432, 0.816]]}, "definitions": "The barrier for holes is the channel's valence edge less the insulator's, and that for electrons is the insulator's conduction edge less the channel's. By our own rule, the glass's valence edge passes over one filled level for every 20 anions, which in oxides usually puts it 0.2 to 0.7 eV under the highest, and with nitrogen can put it further. Its conduction edge passes over up to as many empty levels that are spread over fewer than ten atoms.", "run_times": ["r²SCAN and HSE06 on the channel's crystal (4 atoms): 11 s on 16 vCPUs (Intel Xeon).", "melt, quench and vibrations of the glass with PET-MAD, 6 runs (122 atoms): 1,788 to 2,610 s each on 4 vCPUs (AMD EPYC, Intel Xeon).", "r²SCAN relaxation of the glass in the DFT code, 6 runs (122 atoms): 153 to 693 s each on 16 vCPUs (AMD EPYC).", "levels of the glass in the DFT code, once with HSE06 and twice with dielectric-dependent PBE0, 6 runs (122 atoms): 315 to 506 s each on 16 vCPUs (AMD EPYC).", "melt and quench of the insulator on the channel with PET-MAD, 10 runs (305 atoms): 1,012 to 1,659 s each on 16 vCPUs (AMD EPYC, Intel Xeon).", "r²SCAN relaxation of the stack in the DFT code, 10 runs (395 atoms): 404 to 1,120 s each on 16 vCPUs (Intel Xeon)."]}